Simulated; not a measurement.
{"formula": "Ru2MnSi", "space_group": "Fm-3m", "property": "altermagnetism and spin splitting", "method": {"name": "r²SCAN", "program": "dft", "known_error": "Its classing of a given order agreed with a second analysis for all 137 antiferromagnets in our tests, so it is as sure as the calculated order and structure."}, "notes": ["In the calculated order, spins are opposed in half of the Mn–Mn pairs at 4.16 Å and in all at 5.88 Å. The real crystal's pattern can be another.", "The remaining notes are on the crystal's structure and ground state.", "r²SCAN can give a metal moments that are too large, or that the real one lacks, and can choose the wrong order."], "caution": "The crystal's structure or ground state is in some doubt; see the notes after the results.", "values": {"is_altermagnet": false, "largest_spin_moment_within_a_sphere_μB": 3.29}, "structure": {"cell": {"a": 5.883}, "sites": [["Ru", "8c", 0.25, 0.25, 0.25], ["Mn", "4a", 0, 0, 0], ["Si", "4b", 0.5, 0.5, 0.5]], "relaxed_in": "r²SCAN", "starting_structure": "a calculated one from the Materials Cloud three-dimensional crystals database, as copied in the data set Massive Atomic Diversity"}, "ground_state": {"method": "r²SCAN", "program": "dft", "energy_above_hull_meV_per_atom": 0, "magnetic_order": "antiferromagnetic"}, "notes_on_the_results": {"notes": ["It isn't an altermagnet, since a translation takes one spin's atoms to the other's, which makes the two spins' bands the same at every k-point. None of the orders that were searched is one.", "The remaining notes are on the crystal's structure and ground state.", "In its magnetic order, a distortion shifts atoms by up to 0.01 Å, which is averaged out in the structure that is given."]}}